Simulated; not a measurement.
{"formula": "TiO2", "space_group": "I4_1/amd", "property": "a dopant's or impurity's charge states, levels and formation energy", "of": {"defect": "interstitial W"}, "series": ["Guests between the atoms in TiO2 (I4_1/amd)", "W between the atoms in different crystals"], "results": {"r²SCAN": {"method": {"name": "r²SCAN supercell at one k-point, searched from several starting structures in PBEsol, with more supplied afterwards, corrected for its size, and set against HSE06's band edges, with the energies of the states that are stable or nearly so from a larger supercell of 144 atoms", "program": "VASP 6.6.1 for the supercells and the alignment of the band edges, and our DFT code for the host's permittivities, gap in HSE06 and competing phases, with our own scripts for the search, the relaxations and the size correction", "known_error": "As it's run here, against 10 measured levels of interstitials (all in Si or Ge), this method was 0.08 eV off on average, or 7% of the gap (18% at worst), where guessing mid-gap is 27% off. Any that it didn't find in the gap (2) count as at its edge. That passed our mark. As it's run here, against 33 measured levels of 4d and 5d metals on a site (21 in Si or Ge), this method was 0.18 eV off on average, or 14% of the gap (35% at worst), and mostly too high, where guessing mid-gap is 26% off. Any that it didn't find in the gap (5) count as at its edge. That passed our mark. The tests of the method as it's run here weren't blind: the calculation, and our rules for which values count, were refined after results on those cases had been seen, though nothing was fitted to them. Formation energies were checked only for 8 interstitial 3d metals in Si, and were 0.43 eV (16%) from measured ones on average, and mostly too low.", "formation_energies": "They are VASP's, all lowered by 0.76 eV, which is our DFT code's difference from it on single points at a charge of +6, each with its own elements. That is because VASP's PAW files here are lighter. At a charge of +4 the shifted energy still lies about 0.28 eV below our DFT code's. The codes' difference can change with the guest's valence and bonds, so at another charge most of that shift may not apply."}, "values": {"host_band_gap_in_HSE06_eV": 3.63, "stable_charges": [6, 5, 4, 3], "further_charges_may_be_stable": true, "transition_levels": [{"charges": "+6/+5", "above_valence_band_eV": 2.73, "below_conduction_band_eV": 0.91}, {"charges": "+5/+4", "above_valence_band_eV": 2.85, "below_conduction_band_eV": 0.78}, {"charges": "+4/+3", "above_valence_band_eV": null, "below_conduction_band_eV": null}], "formation_energy_with_fermi_level_at_valence_band_top_eV": {"+6": -17.07, "+5": -14.35, "+4": -11.49, "+3": null}, "formation_energy_with_fermi_level_in_mid_gap_eV": -6.18, "growth_for_these_energies": {"favours_the_defect": "most", "chemical_potentials_from_elements_at_0_K_eV": {"W": 0.0}, "in_equilibrium_with": ["elemental W"]}, "unpaired_electrons": {"+6": 0, "+5": 1, "+4": 0}, "capture_of_a_carrier": {"charge_before": 5, "captures": "hole", "zero_phonon_line_eV": 2.73, "relaxation_energy_eV": 1.01, "mean_phonon_energy_meV": null, "huang_rhys_factor": null, "classical_barrier_to_nonradiative_capture_eV": null, "emission_peak_if_radiative_eV": 1.71, "emission_width_at_300_K_eV": null}}, "bader_charges": {"method": "Bader's partition of r²SCAN's density in our DFT code, on VASP's structures and spins, in units of e. They are usually much smaller than formal charges.", "by_the_cell's_charge": {"+6": {"guest": 3.19, "nearest_neighbours": [{"element": "O", "count": 6, "mean_charge": -1.16, "in_the_perfect_crystal": -1.19}]}, "+5": {"guest": 2.98, "nearest_neighbours": [{"element": "O", "count": 6, "mean_charge": -1.18, "in_the_perfect_crystal": -1.19}]}, "+4": {"guest": 2.75, "nearest_neighbours": [{"element": "O", "count": 6, "mean_charge": -1.19, "in_the_perfect_crystal": -1.19}]}}}, "second_code": {"method": "Our DFT code repeated the stable states in r²SCAN as single points on VASP's structures and spins, with its own PAW files and its own energies of the elements. It then searched each for a lower electronic state, with the spin free and the atoms held. The structures, the band edges, any change in a larger supercell and any hydrogen-like estimate are taken from the first calculation, so those aren't checked.", "levels_above_valence_band": {"(+6/+5)": {"VASP_eV": 2.73, "dft_eV": 2.86, "difference_as_percent_of_the_gap": 3.8}, "(+5/+4)": {"VASP_eV": 2.85, "dft_eV": 2.99, "difference_as_percent_of_the_gap": 3.8}}, "formation_energy_from_the_elements_in_mid_gap": {"dft_eV": -6.17, "difference_as_percent": -14.1}, "search_by_charge": {"+6": "It found no state more than 0.05 eV lower.", "+5": "It found no state more than 0.05 eV lower.", "+4": "It found no state more than 0.05 eV lower."}}, "g0w0": {"method": "Our DFT code ran G₀W₀ from r²SCAN, without spin–orbit coupling, on the host's own cell, with a k-mesh of 4×4×4, and on the defect's closed shells, with the supercell's 72 sites and one k-point. A closed shell's quasiparticle gives the level with the atoms held, and our own code corrects that for the cell's size, taking its charge as a point. VASP's energy of the relaxation that follows is added where an electron leaves, and subtracted where one arrives. A level that takes several electrons at once is the mean of its steps. These levels weren't converged in the cell's size or checked against measurements, and a d or f level can depend strongly on the functional from which G₀W₀ starts.", "host's_gap_eV": 3.52, "levels": {"(+6/+5)": {"r²SCAN's_level_as_percent_of_HSE06's_gap": 75, "G₀W₀'s_level_above_its_valence_band_eV": 2.82, "as_percent_of_its_gap": 80, "steps": [{"from_charge": 6, "to_charge": 5, "G₀W₀'s_level_with_the_atoms_held_eV": 3.52, "r²SCAN's_relaxation_energy_in_the_first_supercell_eV": 0.43, "change_in_a_larger_supercell_eV": -0.27}]}, "(+5/+4)": {"r²SCAN's_level_as_percent_of_HSE06's_gap": 79, "doubt": "Our DFT code warned of this quasiparticle, or it mixes several of r²SCAN's orbitals.", "G₀W₀'s_level_above_its_valence_band_eV": 2.74, "as_percent_of_its_gap": 78, "steps": [{"from_charge": 4, "to_charge": 5, "G₀W₀'s_level_with_the_atoms_held_eV": 1.9, "r²SCAN's_relaxation_energy_in_the_first_supercell_eV": 0.93, "change_in_a_larger_supercell_eV": -0.09}]}}}}, "HSE06": {"method": {"name": "HSE06 supercell at one k-point, with the atoms relaxed from where r²SCAN left them after a search in PBEsol, and from the structures that were supplied afterwards, and corrected for its size, with r²SCAN's changes of energy in a larger supercell of 144 atoms", "program": "Our DFT code, after the semilocal runs in VASP 6.6.1, with our own scripts for the search, the relaxations and the size correction", "known_error": "As it's run here, against 9 measured levels of interstitials (all in Si or Ge), this method was 0.13 eV off on average, or 12% of the gap (28% at worst), where guessing mid-gap is 26% off. Any that it didn't find in the gap (2) count as at its edge. That missed our pass mark, since it lacked over a fifth of the levels. It gave no value for 1 more. As it's run here, against 33 measured levels of 4d and 5d metals on a site (21 in Si or Ge), this method was 0.12 eV off on average, or 10% of the gap (32% at worst), and mostly too high, where guessing mid-gap is 26% off. Any that it didn't find in the gap (6) count as at its edge. That passed our mark. The tests of the method as it's run here weren't blind: the calculation, and our rules for which values count, were refined after results on those cases had been seen, though nothing was fitted to them."}, "values": {"host_band_gap_eV": 3.67, "stable_charges": null, "transition_levels": [{"charges": "+6/+5", "above_valence_band_eV": 3.04, "below_conduction_band_eV": 0.63}, {"charges": "+5/+4", "above_valence_band_eV": 3.08, "below_conduction_band_eV": 0.59}, {"charges": "+4/+3", "above_valence_band_eV": null, "below_conduction_band_eV": null}, {"charges": "+3/+2", "above_valence_band_eV": null, "below_conduction_band_eV": null}, {"charges": "+2/+1", "above_valence_band_eV": null, "below_conduction_band_eV": null}, {"charges": "+1/0", "above_valence_band_eV": null, "below_conduction_band_eV": null}], "capture_of_a_carrier": {"charge_before": 5, "captures": "hole", "zero_phonon_line_eV": 3.04, "relaxation_energy_eV": 1.31, "mean_phonon_energy_meV": null, "huang_rhys_factor": null, "classical_barrier_to_nonradiative_capture_eV": null, "emission_peak_if_radiative_eV": 1.74, "emission_width_at_300_K_eV": null}}}, "DD-RSH-CAM": {"method": {"name": "DD-RSH-CAM supercell at one k-point, with the atoms relaxed from where r²SCAN left them after a search in PBEsol, and from the structures that were supplied afterwards, and corrected for its size, with r²SCAN's changes of energy in a larger supercell of 144 atoms", "program": "Our DFT code, after the semilocal runs in VASP 6.6.1, with our own scripts for the search, the relaxations and the size correction", "known_error": "As it's run here, against 9 measured levels of interstitials (all in Si or Ge), this method was 0.23 eV off on average, or 20% of the gap (54% at worst), and mostly too high, where guessing mid-gap is 26% off. Any that it didn't find in the gap (2) count as at its edge. That missed our pass mark, since it lacked over a fifth of the levels. It gave no value for 1 more. As it's run here, against 31 measured levels of 4d and 5d metals on a site (21 in Si or Ge), this method was 0.17 eV off on average, or 13% of the gap (32% at worst), and mostly too high, where guessing mid-gap is 25% off. Any that it didn't find in the gap (6) count as at its edge. That passed our mark. It gave no value for 2 more. The tests of the method as it's run here weren't blind: the calculation, and our rules for which values count, were refined after results on those cases had been seen, though nothing was fitted to them."}, "values": {"host_band_gap_eV": 4.66, "stable_charges": null, "transition_levels": [{"charges": "+6/+5", "above_valence_band_eV": 3.4, "below_conduction_band_eV": 1.26}, {"charges": "+5/+4", "above_valence_band_eV": 3.75, "below_conduction_band_eV": 0.91}, {"charges": "+4/+3", "above_valence_band_eV": 4.11, "below_conduction_band_eV": 0.55}, {"charges": "+3/+2", "above_valence_band_eV": null, "below_conduction_band_eV": null}, {"charges": "+2/+1", "above_valence_band_eV": null, "below_conduction_band_eV": null}, {"charges": "+1/0", "above_valence_band_eV": null, "below_conduction_band_eV": null}], "capture_of_a_carrier": {"charge_before": 5, "captures": "hole", "zero_phonon_line_eV": 3.4, "relaxation_energy_eV": 1.16, "mean_phonon_energy_meV": null, "huang_rhys_factor": null, "classical_barrier_to_nonradiative_capture_eV": null, "emission_peak_if_radiative_eV": 2.24, "emission_width_at_300_K_eV": null}}}}, "formation_energy_from_the_elements_in_mid_gap": {"about": "The guest comes from its element at 0 K, and any atom that it replaces returns to its own, so no compound limits their chemical potentials. The Fermi level is in the middle of HSE06's gap, and each method has its own lowest charge there. The elements have r²SCAN's structures and magnetic orders in each method, but for weak moments and moves worth under 0.05 eV, and any change that r²SCAN found in a larger supercell is added in each, unless the notes on HSE06 say otherwise. Unless it's noted otherwise, the r²SCAN and rev-vdW-DF2 values are VASP's, shifted by our DFT code's difference from it on single points in r²SCAN. The HSE06 value comes from the same code and supercells as its levels, with no dispersion forces. The rev-vdW-DF2 value comes from single points in VASP on r²SCAN's structures and spins, at each charge within 0.5 eV of the lowest in r²SCAN. HSE06's and rev-vdW-DF2's formation energies haven't been checked against measurements. HSE06's value rests on elemental W, and a hybrid is poorly suited to a metal with partly filled d bands. The shift of VASP's values is 0.76 eV downwards.", "r²SCAN": {"program": "VASP, shifted towards our DFT code", "charge": 6, "energy_eV": -6.17}, "HSE06": {"program": "our DFT code", "charge": 6, "energy_eV": -6.67, "by_charge_with_fermi_level_at_valence_band_top_eV": {"+6": -17.68, "+5": -14.64, "+4": -11.55}}, "rev-vdW-DF2": {"program": "VASP, shifted towards our DFT code", "charge": 6, "energy_eV": -5.71}, "agreement": {"on_the_sign": "they agree", "spread_eV": 0.96, "spread_as_percent_of_the_mean_size": 16}}, "explaining_quantities": {"about": "These are for the first supercell, and the charges that came out stable, except those whose energy is only an estimate. Each functional relaxes from the last one's structure, and stops once it's predicted to gain under 8 meV more (16 in r²SCAN, after its first step), so distances may be a few hundredths of an Å off its own minimum, or still the last one's. One k-point can split bonds that should be equal, by as much as 6% for a soft centre in a narrow gap, and so a splitting of that size doesn't show a real distortion. A guest's move off its site may be false too. Orbitals are Kohn–Sham ones at the supercell's one k-point, which misses the band edges, and count from that functional's own valence-band top with no correction for the cell's charge, so they aren't transition levels. The nearest atoms needn't all be bonded.", "host_band_edges_on_r²SCAN's_structure_with_the_mean_potentials_aligned": {"r²SCAN": {"valence_band_top_eV": 0.0, "conduction_band_bottom_eV": 2.51}, "HSE06": {"valence_band_top_eV": -0.63, "conduction_band_bottom_eV": 3.0}}, "host_static_permittivity_in_r²SCAN_principal_values": [27.2, 58.1, 58.1], "r²SCAN": {"moments_and_shares": "within VASP's atomic spheres", "by_charge": {"+6": {"nearest_atoms_Å": {"O": [1.79, 1.8, 1.91, 1.92, 2.04, 2.08]}, "largest_move_of_a_host_atom_Å": 2.76, "the_cell's_moment_μB": 0, "highest_filled_orbital": {"eV": -0.07, "percent_on_the_guest": 0}, "lowest_empty_orbital": {"eV": 2.93, "percent_on_the_guest": 20}}, "+5": {"nearest_atoms_Å": {"O": [1.87, 1.88, 1.9, 1.9, 2.0, 2.13]}, "largest_move_of_a_host_atom_Å": 2.66, "the_cell's_moment_μB": 1, "moment_on_the_guest_μB": 0.48, "highest_filled_orbital": {"eV": 2.02, "percent_on_the_guest": 42}, "lowest_empty_orbital": {"eV": 2.86, "percent_on_the_guest": 30}}, "+4": {"nearest_atoms_Å": {"O": [1.88, 1.9, 1.94, 1.95, 1.98, 2.15]}, "largest_move_of_a_host_atom_Å": 2.55, "the_cell's_moment_μB": 0, "highest_filled_orbital": {"eV": 2.12, "percent_on_the_guest": 40}, "lowest_empty_orbital": {"eV": 2.94, "percent_on_the_guest": 6}}}}, "HSE06": {"moments_and_shares": "Hirshfeld's and Voronoi's, in our DFT code", "by_charge": {"+6": {"is_settled": false, "nearest_atoms_Å": {"O": [1.79, 1.79, 1.9, 1.91, 2.04, 2.08]}, "largest_move_of_a_host_atom_Å": 2.75, "the_cell's_moment_μB": 0, "highest_filled_orbital": {"eV": -0.07, "percent_on_the_guest": 0}, "lowest_empty_orbital": {"eV": 4.2, "percent_on_the_guest": 11}}, "+5": {"is_settled": false, "nearest_atoms_Å": {"O": [1.87, 1.89, 1.9, 1.9, 2.0, 2.14]}, "largest_move_of_a_host_atom_Å": 2.66, "the_cell's_moment_μB": 1, "moment_on_the_guest_μB": 0.5, "highest_filled_orbital": {"eV": 2.34, "percent_on_the_guest": 38}, "lowest_empty_orbital": {"eV": 4.12, "percent_on_the_guest": 5}}, "+4": {"is_settled": false, "nearest_atoms_Å": {"O": [1.87, 1.9, 1.93, 1.97, 1.97, 2.14]}, "largest_move_of_a_host_atom_Å": 2.54, "the_cell's_moment_μB": 0, "highest_filled_orbital": {"eV": 2.52, "percent_on_the_guest": 33}, "lowest_empty_orbital": {"eV": 4.15, "percent_on_the_guest": 3}}}}, "DD-RSH-CAM": {"moments_and_shares": "Hirshfeld's and Voronoi's, in our DFT code", "by_charge": {"+6": {"is_settled": false, "nearest_atoms_Å": {"O": [1.78, 1.78, 1.89, 1.9, 2.05, 2.08]}, "largest_move_of_a_host_atom_Å": 2.75, "the_cell's_moment_μB": 0, "highest_filled_orbital": {"eV": -0.06, "percent_on_the_guest": 0}, "lowest_empty_orbital": {"eV": 5.07, "percent_on_the_guest": 24}}, "+5": {"is_settled": false, "nearest_atoms_Å": {"O": [1.86, 1.9, 1.9, 1.9, 2.02, 2.16]}, "largest_move_of_a_host_atom_Å": 2.74, "the_cell's_moment_μB": 1, "moment_on_the_guest_μB": 0.67, "highest_filled_orbital": {"eV": 2.61, "percent_on_the_guest": 52}, "lowest_empty_orbital": {"eV": 5.09, "percent_on_the_guest": 9}}, "+4": {"is_settled": false, "nearest_atoms_Å": {"O": [1.87, 1.9, 1.93, 1.97, 1.98, 2.15]}, "largest_move_of_a_host_atom_Å": 2.53, "the_cell's_moment_μB": 0, "highest_filled_orbital": {"eV": 2.77, "percent_on_the_guest": 36}, "lowest_empty_orbital": {"eV": 5.1, "percent_on_the_guest": 7}}, "+3": {"is_settled": false, "nearest_atoms_Å": {"O": [1.93, 1.95, 1.97, 2.01, 2.01, 2.12]}, "largest_move_of_a_host_atom_Å": 2.56, "the_cell's_moment_μB": 1, "moment_on_the_guest_μB": 1.02, "highest_filled_orbital": {"eV": 3.49, "percent_on_the_guest": 47}, "lowest_empty_orbital": {"eV": 5.14, "percent_on_the_guest": 1}}}}}, "structure": {"host": {"relaxed_in": "r²SCAN", "relaxed_by": "our DFT code", "origin_choice": 2, "cell": {"a": 3.778, "c": 9.58}, "sites": [["Ti", "4a", 0, 0.75, 0.125], ["O", "8e", 0, 0.25, 0.0823]], "starting_structure": "a measured one from the Crystallography Open Database"}, "defect_in_r²SCAN": {"supercell_vectors_Å": [[0.0, 0.0, 9.58], [-7.555, 7.555, 0.0], [-9.444, -1.889, 4.79]], "the_16_nearest_atoms_from_the_guest_by_charge_Å": {"+6": [["O", -0.12, -1.76, 0.33], ["O", 1.76, 0.23, -0.31], ["O", -0.13, 0.17, 1.9], ["O", -0.14, 0.1, -1.91], ["O", -2.01, 0.16, -0.32], ["O", -0.31, 2.04, 0.28], ["Ti", -2.08, 2.1, -0.43], ["Ti", -0.13, -1.81, 2.47], ["Ti", 1.82, 0.15, -2.49], ["Ti", -0.09, 2.11, 2.41], ["Ti", -2.1, 0.05, -2.45], ["O", -2.04, 2.07, -2.26], ["O", 1.73, -1.68, 2.8], ["O", 1.7, -1.72, -2.81], ["Ti", -0.2, -3.76, -0.03], ["Ti", 3.76, 0.24, 0.03]], "+5": [["O", -0.04, -1.82, -0.46], ["O", 1.84, 0.02, 0.38], ["O", -0.06, 1.84, -0.47], ["O", -0.17, 0.01, 1.9], ["O", -2.0, 0.02, 0.0], ["O", 0.0, 0.01, -2.13], ["Ti", -1.95, 0.02, -1.93], ["Ti", 1.82, -0.02, 2.44], ["Ti", 0.09, -2.03, -2.51], ["Ti", 0.07, 2.04, -2.5], ["Ti", -2.04, 0.02, 2.55], ["O", -1.97, -1.68, -2.73], ["Ti", 3.76, 0.0, -0.07], ["O", -1.98, 1.71, -2.73], ["O", 1.77, -1.88, 2.76], ["O", 1.75, 1.88, 2.77]], "+4": [["O", -1.83, -0.01, 0.43], ["O", 1.85, -0.03, 0.45], ["O", 0.02, -0.09, -1.94], ["O", 0.03, 1.91, -0.41], ["O", 0.02, -1.97, -0.19], ["O", 0.01, 0.12, 2.15], ["Ti", 0.02, -1.83, 1.8], ["Ti", 0.0, 1.87, -2.43], ["Ti", -2.0, 0.16, 2.49], ["Ti", 0.02, -1.97, -2.53], ["Ti", 2.03, 0.13, 2.49], ["O", -1.66, -1.89, 2.68], ["O", 1.7, -1.9, 2.69], ["Ti", 0.0, 3.79, 0.05], ["Ti", 3.82, -0.05, -0.01], ["O", -1.87, 1.83, -2.79]]}}}, "notes": {"on all the methods": ["Charges from +6 to +2 were calculated, in a supercell of 72 atoms whose images lie 9.6 Å apart. There, at one mean-value k-point, away from Γ, VASP relaxed 87 defect structures with PBEsol, and then, with r²SCAN, the best at each charge that the defect held. A relaxation stops, often at its first step in the second functional, once it is predicted to gain under 4 meV more in the first or 8 meV in the second (16 after its first step), and that gain is counted. One that runs out of steps may have up to 50 meV left. The size correction (after Kumagai and Oba) uses a static permittivity of 27 to 58 by axis. Of the structures in PBEsol, 60 began from random places, at charges of +6, +5, +4, +3 and +2, and one of these came to no usable end. Where PBEsol left other forms near the best there, the lowest few were relaxed in r²SCAN too. Last, eight in PBEsol began from the best structure of a nearby charge. That stage found no clearly lower state that is counted. Since the first supercell's size can decide between close structures, three more of them, at charges of +6, +5 and +3, were relaxed in r²SCAN in a larger one too. No clearly lower state came of that. After all that, four more structures were supplied, since other runs of ours suggested a lower state or a further stable charge. At +6, +4 and +3 there were three that we had reached by relaxations, at this charge or others, from a structure that a separate search of ours by DFT had found for the same defect in another supercell. At +5 there was one that we had reached by relaxations, at this charge or others, from a starting structure with the guest in a host atom's place and that atom beside it. Each was relaxed in r²SCAN in the first supercell and, if it was sound there, in the larger one, which decides. That lowered r²SCAN's own state by 1.54 eV at +6, 1.30 eV at +5, 0.99 eV at +4 and 0.42 eV at +3. Each form that we had reached so was also tried in PBEsol at any nearby charge where it seemed promising, and only the best were supplied.", "But for what was supplied, only its likeliest places and some random ones were calculated, so a lower one may have been missed.", "A guest that takes a host atom's site, and leaves that atom between the others, can count as this defect too, but the search often misses such forms. The values aren't compared with those of the two as separate defects, which may cost less.", "Only the nearest neighbours are listed, so longer bonds may be left out.", "Every value leaves out spin–orbit coupling, which in r²SCAN hardly changes the host's gap. It is strong in the 5d shell of W, so any level or spin that involves that shell is less sure.", "The host was relaxed with its symmetry kept. On a coarser k-mesh that both codes took, VASP's gap with the supercell's PAW files differs from our DFT code's in HSE06 by −0.082 eV (−2.3%), and in DD-RSH-CAM by −0.095 eV (−2.1%). The conduction-band bottom is set by our DFT code's gap, so depths below it from VASP's cells would change by as much against VASP's own.", "DD-RSH-CAM's share of exact exchange comes from the electronic permittivity in r²SCAN, and wasn't made self-consistent. Fitted to the screening in the random-phase approximation on r²SCAN's bands, its inverse range is 1.39 Å⁻¹.", "The search can still miss a lower structure. In 91 settled defects of a random sample, twelve further random starting structures at each charge that they held lowered the least energy at some Fermi level by over 0.1 eV in 11, in r²SCAN's first supercell. The median of those falls was 0.4 eV (17% of the gap), and the largest 1.9 eV. Counting unstable charges too, 27 of 424 states fell by over 0.1 eV. This record's values include no such further random structures.", "To scale any error here, 0.1 eV is 2.8% of this crystal's gap in HSE06. The tests and other runs of ours that the methods' notes cite mostly used earlier builds of the programs."], "on r²SCAN": ["Aligned by the mean electrostatic potential, HSE06's valence-band top lies 0.63 eV below r²SCAN's, and its conduction-band bottom 0.49 eV above r²SCAN's, whose gap is 2.51 eV with the supercell's settings. Unless it is said below, a deep level stays put while those edges move, so its depth changes by that edge's shift.", "With r²SCAN, VASP also relaxed the states that are stable or nearly so in a larger supercell, of 144 atoms whose images lie 12.2 Å apart, and corrected them likewise. That changed their energies by +0.36 eV at +6, +0.09 eV at +5, 0.00 eV at +4, −0.23 eV at +3 and −0.02 eV at +2. The results include those changes, while the structures are the first cell's. Any other charge takes the change of the nearest one that was repeated. Counting from the valence-band top, the first cell alone gave (+6/+4) at 2.97 eV; (+4/+3) not settled; (+3/+2) not settled; (+2/+1) not settled; (+1/0) not settled. A still larger cell might move (+6/+5) and the formation energy by up to as much again, either way.", "The level (+4/+3) isn't settled: at a charge of +3, its electron might trap itself in so polar a crystal, and no distortion that would trap it was calculated. It isn't known whether the defect can turn negative.", "At a charge of +4, it has 6 O at 1.88 to 2.15 Å, and one Ti atom has moved 2.5 Å away from it. At a charge of +5, with one unpaired electron and 77% of the atoms' spin on one W and one Ti, it has 6 O at 1.87 to 2.13 Å, and one Ti atom has moved 2.7 Å away from it. At a charge of +6, it has 6 O at 1.79 to 2.08 Å, and one Ti atom has moved 2.8 Å away from it.", "At a charge of +2 it or the atoms near it can rearrange, but the best such structure that was found misses being stable by 0.10 eV where it comes nearest: it has 5 O at 1.94 to 2.12 Å.", "At a charge of +5 the defect can capture a hole from the valence-band top, which frees 2.73 eV. The atoms then rearrange, by 17.7 amu^½ Å in mass-weighted distance, and give 1.01 eV to phonons, so the emission peaks at 1.71 eV. That relaxation includes its change of −0.20 eV from the first supercell to the larger one in r²SCAN, since that cell changed the two charges' energies unequally. Of the first supercell's 1.21 eV, 0.51 eV is the correction for the cell's size, mostly for the ions' polarisation beyond it. The motion and its forces are only those within the cell. An atom moves by 1.5 Å or more, even to the nearest copy of the final structure. Any error in HSE06's gap passes into these energies. So this capture's relaxation may include a step from one well to another, which one pair of parabolas doesn't describe, and no phonon energy, Huang–Rhys factor, barrier or width is given. This isn't the light of a transition within W's own d or f shells, which wasn't calculated. The hole is taken from its band's edge, though by this method it first traps itself in this crystal, by 0.35 eV, which would lower the zero-phonon line by as much. In our tests of an earlier version of this method in GaN, emission peaks were 0.15 to 0.9 eV too low, or 4 to 26% of its gap.", "Where W has a partly filled d or f shell, its levels are less sure, since r²SCAN misplaces such a shell. At a charge of +6 the correction for the cell's size is 2.1 eV. It takes the charge as a point, and hasn't been tested here at so high a charge, so what rests on that state is less sure than usual.", "These further numbers aren't settled. By r²SCAN's own states, at +6, +5, +4, +3 and +2, the metastable (+3/+2) lies 0.12 eV below the conduction-band bottom, (+4/+2) lies 0.00 eV below the conduction-band bottom and (+4/+3) lies 0.12 eV inside the conduction band. A carrier in a wide orbital is counted from its band edge there, and moves with it from r²SCAN to HSE06. The energy of so spread an electron depends on the cell. At its one k-point, the perfect crystal's lowest empty level lies 0.42 eV above the conduction-band bottom.", "Whether a charge more negative than +3 is stable isn't known, since that turns on an energy that this method can't give.", "These numbers aren't settled, and are only for information. With the Fermi level at the valence-band top, the formation energy came out at −7.93 eV or less at a charge of +3, −4.33 eV or less at +2, −0.72 eV or less at +1 and 2.91 eV or less at 0. A bound isn't a run's energy, but that of the next charge with a weakly bound carrier added.", "With the Fermi level less than 2.87 eV above the valence-band top its energy is below zero, so it would form until it had pushed the Fermi level back.", "The size correction reaches 2.1 eV in the first supercell, so the energy at a charge of +6 and +5 is less sure. The charge +5 is stable by only 0.06 eV, which is within this method's error, so it may not be stable at all. In such a compound of Ti, HSE06's gap may be too wide as well as too narrow, and the levels' depths err with it. The edges' error also passes into the formation energies of charged states, and of those with a shallow or localised carrier.", "The chemical potentials rest on energies at 0 K in r²SCAN, by our DFT code, of the elements, the host and any competing phases, each relaxed within its symmetry and searched for lower magnetic states in small cells. Those phases were picked from lists of known and predicted crystals by earlier calculations and learned potentials' estimates, so one may have been missed. Unmeasured cells that seem to be only the host with a little of the guest weren't counted.", "At a charge of +6, +5 and +4 it has in effect taken one Ti's site in the first supercell, so the atom without a site is the host's."], "on HSE06": ["Our DFT code then relaxed the perfect cell and nine of the defect's structures in HSE06, on the same lattice. The perfect cell's atoms moved by up to 0.01 Å, which gained 0.06 eV, and the defect's structures were given the same moves beforehand. The valence-band top and the gap of 3.67 eV are HSE06's by our DFT code for the crystal's own cell, whose atoms were relaxed likewise, but on a k-mesh and with its symmetry kept. That widened the gap by 0.04 eV.", "At each structure's end our DFT code searched for a lower electronic state, with the net spin free. The atoms were held in that search, so it can miss a state that is lower only once they have moved. For the states that count it found none more than 0.03 eV lower.", "Last, this hybrid relaxed the defect straight from each supplied structure. At +6, +5 and +4 that gave the state that counts, whose gain on relaxing is from there. At +3 that came to no usable end.", "With r²SCAN, VASP also relaxed the states that are stable or nearly so in a larger supercell, of 144 atoms whose images lie 12.2 Å apart, and corrected them likewise. That changed their energies by +0.36 eV at +6, +0.09 eV at +5, 0.00 eV at +4, −0.23 eV at +3 and −0.02 eV at +2. HSE06 wasn't run in that cell, and its energies at those charges are given the same changes. A still larger cell might move a level by up to as much again, either way. Any other charge takes the change of the nearest one that was repeated. But the hybrid's state takes +0.07 eV at +3 instead, which is r²SCAN's change for another of its structures or spins.", "As the Fermi level rises through the gap, the defect's charge seems to go from +6 to +5, then +4, then +3, then +2, then +1, then 0. (+6/+5) lies 3.04 eV above the valence-band top and 0.63 eV below the conduction-band bottom. (+5/+4) lies 3.08 eV above the valence-band top and 0.59 eV below the conduction-band bottom. (+4/+3) isn't settled: at a charge of +3, its electron might trap itself in so polar a crystal, and no distortion that would trap it was calculated. (+3/+2) isn't settled: at a charge of +3, its electron might trap itself in so polar a crystal, and no distortion that would trap it was calculated. (+2/+1) isn't settled: at a charge of +2, a further electron may well be held like the one before it, but this method can't show by how much. (+1/0) isn't settled: at a charge of +1, a further electron may well be held like the one before it, but this method can't show by how much. It isn't known whether the defect can turn negative.", "Counting from the valence-band top, the study from r²SCAN's energies, in HSE06's gap of 3.63 eV on r²SCAN's structure, has (+6/+5) at 2.73 eV; (+5/+4) at 2.85 eV; (+4/+3) not settled; (+3/+2) not settled; (+2/+1) not settled; (+1/0) not settled. Not all of that study's levels are settled.", "At a charge of +4, it has 6 O at 1.87 to 2.14 Å, and one Ti atom has moved 2.5 Å away from it. At a charge of +5, with one unpaired electron and 73% of the atoms' spin on one W and one Ti, it has 6 O at 1.87 to 2.14 Å, and one Ti atom has moved 2.7 Å away from it. At a charge of +6, it has 6 O at 1.79 to 2.08 Å, and one Ti atom has moved 2.8 Å away from it.", "At a charge of +2 it can rearrange, but the best such structure that was found misses being stable by 0.49 eV where it comes nearest: it has 5 O at 1.93 to 2.11 Å.", "The defect's own relaxation in HSE06 gained 0.08 eV at +6, 0.08 eV at +5, 0.06 eV at +4, 0.05 eV at +3 and 0.10 eV at +2.", "At a charge of +5 the defect can capture a hole from the valence-band top, which frees 3.04 eV. The atoms then rearrange, by 17.8 amu^½ Å in mass-weighted distance, and give 1.31 eV to phonons, so the emission peaks at 1.74 eV. That relaxation includes its change of −0.20 eV from the first supercell to the larger one in r²SCAN, since that cell changed the two charges' energies unequally. Of the first supercell's 1.51 eV, 0.61 eV is the correction for the cell's size, mostly for the ions' polarisation beyond it. The motion and its forces are only those within the cell. An atom moves by 1.5 Å or more, even to the nearest copy of the final structure. Any error in HSE06's gap passes into these energies. So this capture's relaxation may include a step from one well to another, which one pair of parabolas doesn't describe, and no phonon energy, Huang–Rhys factor, barrier or width is given. This isn't the light of a transition within W's own d or f shells, which wasn't calculated. This hybrid's light, as it's calculated here, wasn't checked against measurement.", "Where W has a partly filled d or f shell, its levels are less sure, since its starting structures and spins come mostly from semilocal functionals, and a hybrid too can misplace such a shell. At a charge of +6 the correction for the cell's size is 0.8 eV. It takes the charge as a point, and hasn't been tested here at so high a charge, so what rests on that state is less sure than usual.", "These further numbers aren't settled. By HSE06's own states, at +6, +5, +4, +3 and +2, the metastable (+3/+2) lies 0.27 eV below the conduction-band bottom, and (+4/+3) lies 0.66 eV inside the conduction band.", "The charge +5 is stable by only 0.02 eV, which is within this method's error, so it may not be stable at all. In such a compound of Ti, HSE06's gap may be too wide as well as too narrow, and the levels' depths err with it.", "At a charge of +6, +5 and +4 it has in effect taken one Ti's site in the first supercell, so the atom without a site is the host's."], "on DD-RSH-CAM": ["Our DFT code then relaxed the perfect cell and nine of the defect's structures in DD-RSH-CAM, on the same lattice. The perfect cell's atoms moved by up to 0.02 Å, which gained 0.19 eV, and the defect's structures were given the same moves beforehand. The valence-band top and the gap of 4.66 eV are DD-RSH-CAM's by our DFT code for the crystal's own cell, whose atoms were relaxed likewise, but on a k-mesh and with its symmetry kept. That widened the gap by 0.09 eV. DD-RSH-CAM's share of exact exchange falls from 100% at short range to 17% at long range, which is the inverse of the crystal's electronic permittivity, and is half way between at 0.3 Å. Where a band edge is made of d levels whose shell isn't full, DD-RSH-CAM's gap can be far too wide: by 1 to 3 eV in the monoxides from MnO to NiO (Liu et al., 2020, J. Phys.: Condens. Matter 32, 015502). In our tests it is 0.7 eV too wide in TiO₂, whose shell is empty, and in LiCoO₂, whose cobalt has no moment, it is 6.5 eV where HSE06 gives 4.2.", "At each structure's end our DFT code searched for a lower electronic state, with the net spin free. The atoms were held in that search, so it can miss a state that is lower only once they have moved. For the states that count it found none more than 0.03 eV lower.", "Last, this hybrid relaxed the defect straight from each supplied structure. At +6, +5, +4 and +3 that gave the state that counts, whose gain on relaxing is from there.", "With r²SCAN, VASP also relaxed the states that are stable or nearly so in a larger supercell, of 144 atoms whose images lie 12.2 Å apart, and corrected them likewise. That changed their energies by +0.36 eV at +6, +0.09 eV at +5, 0.00 eV at +4, −0.23 eV at +3 and −0.02 eV at +2. DD-RSH-CAM wasn't run in that cell, and its energies at those charges are given the same changes. A still larger cell might move a level by up to as much again, either way. Any other charge takes the change of the nearest one that was repeated.", "As the Fermi level rises through the gap, the defect's charge seems to go from +6 to +5, then +4, then +3, then +2, then +1, then 0. (+6/+5) lies 3.40 eV above the valence-band top and 1.26 eV below the conduction-band bottom. (+5/+4) lies 3.75 eV above the valence-band top and 0.91 eV below the conduction-band bottom. (+4/+3) lies 4.11 eV above the valence-band top and 0.55 eV below the conduction-band bottom. (+3/+2) isn't settled: at a charge of +2, a further electron may well be held like the one before it, but this method can't show by how much. (+2/+1) isn't settled: at a charge of +2, a further electron may well be held like the one before it, but this method can't show by how much. (+1/0) isn't settled: at a charge of +1, a further electron may well be held like the one before it, but this method can't show by how much. It isn't known whether the defect can turn negative.", "Counting from the valence-band top, the study from r²SCAN's energies, in HSE06's gap of 3.6 eV, has (+6/+5) at 2.73 eV; (+5/+4) at 2.85 eV; (+4/+3) not settled; (+3/+2) not settled; (+2/+1) not settled; (+1/0) not settled. That puts (+6/+5) 0.91 eV and (+5/+4) 0.78 eV below HSE06's conduction-band bottom. Not all of that study's levels are settled.", "At a charge of +4, it has 6 O at 1.87 to 2.15 Å, and one Ti atom has moved 2.5 Å away from it. At a charge of +5, with one unpaired electron and 67% of the atoms' spin on one W, it has 6 O at 1.86 to 2.16 Å, and one Ti atom has moved 2.7 Å away from it. At a charge of +3, with one unpaired electron and 76% of the atoms' spin on one W and one Ti, it has 6 O at 1.93 to 2.12 Å, and one Ti atom has moved 2.6 Å away from it. At a charge of +6, it has 6 O at 1.78 to 2.08 Å, and one Ti atom has moved 2.7 Å away from it.", "At a charge of +2 it can rearrange, but the best such structure that was found misses being stable by 0.11 eV where it comes nearest: it has 5 O at 1.94 to 2.10 Å.", "The defect's own relaxation in DD-RSH-CAM gained 0.17 eV at +6, 0.25 eV at +5, 0.12 eV at +4, 0.25 eV at +3 and 0.12 eV at +2.", "At a charge of +5 the defect can capture a hole from the valence-band top, which frees 3.40 eV. The atoms then rearrange, by 18.2 amu^½ Å in mass-weighted distance, and give 1.16 eV to phonons, so the emission peaks at 2.24 eV. That relaxation includes its change of −0.20 eV from the first supercell to the larger one in r²SCAN, since that cell changed the two charges' energies unequally. Of the first supercell's 1.36 eV, 0.56 eV is the correction for the cell's size, mostly for the ions' polarisation beyond it. The motion and its forces are only those within the cell. An atom moves by 1.5 Å or more, even to the nearest copy of the final structure. Any error in DD-RSH-CAM's gap passes into these energies. So this capture's relaxation may include a step from one well to another, which one pair of parabolas doesn't describe, and no phonon energy, Huang–Rhys factor, barrier or width is given. This isn't the light of a transition within W's own d or f shells, which wasn't calculated. This hybrid's light, as it's calculated here, wasn't checked against measurement.", "Where W has a partly filled d or f shell, its levels are less sure, since its starting structures and spins come mostly from semilocal functionals, and a hybrid too can misplace such a shell. At a charge of +6 the correction for the cell's size is 0.9 eV. It takes the charge as a point, and hasn't been tested here at so high a charge, so what rests on that state is less sure than usual.", "These further numbers aren't settled. By DD-RSH-CAM's own states, at +6, +5, +4, +3 and +2, (+3/+2) lies 0.07 eV inside the conduction band.", "At a charge of +6, +5, +4 and +3 it has in effect taken one Ti's site in the first supercell, so the atom without a site is the host's."]}, "run_times": ["HSE06 single point, with a search for lower states, in our DFT code (72 atoms): 349 s on 8 vCPUs (AMD EPYC).", "HSE06 relaxation, with a search for lower states, in our DFT code, 6 runs (72 to 73 atoms): 170 to 1,261 s each on 8 vCPUs (AMD EPYC, Intel Xeon).", "HSE06 band edges of the host in our DFT code (6 atoms): 8 s on 16 vCPUs (AMD EPYC).", "HSE06 relaxation of the host's own cell in our DFT code (6 atoms): 70 s on 8 vCPUs (Intel Xeon).", "HSE06 band edges of the host in our DFT code (6 atoms): 18 s on 8 vCPUs (AMD EPYC).", "DD-RSH-CAM single point, with a search for lower states, in our DFT code (72 atoms): 396 s on 8 vCPUs (AMD EPYC).", "DD-RSH-CAM relaxation, with a search for lower states, in our DFT code, 6 runs (72 to 73 atoms): 197 to 3,231 s each on 8 vCPUs (AMD EPYC, Intel Xeon).", "DD-RSH-CAM band edges of the host in our DFT code (6 atoms): 13 s on 16 vCPUs (AMD EPYC).", "DD-RSH-CAM relaxation of the host's own cell in our DFT code (6 atoms): 35 s on 8 vCPUs (AMD EPYC).", "DD-RSH-CAM band edges of the host in our DFT code (6 atoms): 32 s on 8 vCPUs (AMD EPYC).", "HSE06 relaxation, with a search for lower states, in our DFT code, 5 runs (73 atoms): 17 to 38 s each on one H100.", "HSE06 single point, with a search for lower states, in our DFT code (73 atoms): 11 s on one H100.", "DD-RSH-CAM relaxation, with a search for lower states, in our DFT code, 5 runs (73 atoms): 26 to 52 s each on one H100.", "DD-RSH-CAM single point, with a search for lower states, in our DFT code (73 atoms): 13 s on one H100.", "HSE06 single point of a reference in our DFT code (1 atoms): 19 s on 8 vCPUs (AMD EPYC).", "r²SCAN single point, with a search for lower states, in our DFT code, 4 runs (72 to 73 atoms): 30 to 102 s each on 8 vCPUs (AMD EPYC, AMD EPYC 9755).", "r²SCAN single point of a reference in our DFT code (1 atoms): 4 s on 8 vCPUs (AMD EPYC).", "G₀W₀ of the host in our DFT code (6 atoms): 8 s on 16 vCPUs (AMD EPYC).", "G₀W₀ of a doped supercell in our DFT code, 2 runs (73 atoms): 108 to 160 s each on 16 vCPUs (AMD EPYC 9755)."]}